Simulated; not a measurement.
{"material": "amorphous Ta₉₃Lu₇ oxide", "nominal_atomic_percent": {"Lu": 2.04, "O": 70.85, "Ta": 27.11}, "how_its_cells_were_made": "The learned potential PET-MAD-S 1.6 cooled 6 melts of about 103 atoms (starting temperature 4100 to 4500 K) at 90 to 99 K/ps, with its pressure corrected to DFT's, to 45% of their starting temperature, and then to 300 K in a few ps. VASP, in r²SCAN+rVV10 without spin, then relaxed each glass's atoms and volume at 0 K. Springs kept the hot anions from pairing. So fast a quench leaves more disorder than a real glass has, and the composition may really crystallise or unmix.", "cell": "Number 2 of 6. One cell's values scatter about the glass's.", "atoms_in_the_cell": {"Lu": 2, "O": 73, "Ta": 28}, "structure": {"method": "A learned potential's quench, last relaxed in r²SCAN+rVV10 by our DFT code.", "cubic_cell_side_angstrom": 11.161, "positions_angstrom": {"Lu": [[0.27, 9.45, 9.29], [1.09, 11.16, 2.66]], "O": [[2.38, 9.85, 1.66], [5.96, 3.38, 9.49], [1.2, 7.7, 5.97], [2.14, 2.54, 6.16], [0.15, 10.0, 4.49], [5.12, 3.05, 0.94], [10.93, 10.49, 11.13], [5.72, 5.62, 0.02], [8.82, 3.92, 8.81], [1.3, 7.19, 1.74], [6.37, 7.54, 3.27], [5.79, 6.7, 5.6], [6.83, 5.13, 7.79], [7.83, 10.29, 10.98], [6.02, 8.77, 10.49], [0.8, 0.46, 9.15], [9.29, 8.56, 9.13], [10.18, 0.15, 2.51], [5.68, 11.1, 1.35], [8.4, 3.86, 5.89], [3.34, 8.99, 10.24], [10.66, 9.55, 7.18], [1.86, 6.25, 8.72], [3.92, 4.75, 9.39], [4.37, 0.88, 10.54], [6.66, 0.82, 9.39], [1.0, 7.95, 10.6], [0.69, 4.93, 5.38], [9.92, 5.94, 1.99], [7.47, 6.71, 9.62], [2.97, 2.48, 8.82], [8.31, 6.13, 4.51], [10.56, 2.08, 7.35], [6.88, 2.03, 2.97], [3.12, 5.65, 6.34], [1.29, 1.42, 0.96], [7.41, 9.92, 7.6], [0.67, 2.83, 9.79], [10.35, 2.74, 0.67], [7.44, 7.39, 1.13], [9.39, 8.45, 3.07], [6.43, 0.11, 5.38], [7.62, 1.74, 7.35], [10.56, 2.69, 4.69], [4.79, 7.09, 8.62], [8.68, 9.11, 5.35], [9.96, 5.99, 10.2], [4.41, 1.18, 4.05], [8.24, 6.97, 7.06], [9.09, 0.54, 5.18], [5.0, 9.76, 3.6], [3.61, 7.22, 4.25], [7.25, 5.06, 2.19], [1.54, 0.34, 6.77], [0.95, 5.12, 11.11], [0.93, 3.92, 2.67], [2.74, 3.47, 0.05], [4.14, 7.55, 1.28], [2.76, 10.23, 5.05], [4.62, 8.91, 6.51], [2.16, 9.18, 7.88], [9.3, 1.27, 9.75], [7.6, 10.5, 3.12], [5.75, 4.27, 5.29], [4.46, 0.99, 6.8], [4.77, 5.33, 2.86], [10.55, 6.14, 7.57], [1.79, 1.48, 3.96], [7.74, 2.78, 0.15], [9.71, 8.17, 0.49], [1.19, 4.08, 7.81], [5.05, 10.35, 8.64], [3.05, 3.98, 4.24]], "Ta": [[10.96, 1.1, 10.72], [5.63, 6.53, 1.74], [9.3, 2.19, 6.01], [1.19, 3.34, 4.48], [1.28, 1.98, 7.94], [5.93, 0.23, 3.25], [3.13, 0.93, 5.42], [0.91, 3.35, 0.93], [7.21, 5.36, 5.89], [1.99, 4.51, 9.48], [4.3, 2.68, 10.32], [5.69, 5.6, 9.3], [9.01, 5.81, 8.64], [8.81, 8.8, 7.11], [8.03, 8.43, 10.69], [1.17, 9.61, 6.04], [2.5, 8.33, 0.73], [7.84, 2.38, 9.41], [9.32, 10.3, 3.79], [6.78, 3.32, 1.65], [5.0, 8.28, 4.75], [6.25, 0.3, 7.18], [3.96, 8.83, 8.42], [4.19, 5.3, 4.78], [8.48, 6.88, 2.8], [5.91, 10.66, 10.66], [10.97, 6.77, 0.57], [1.25, 6.0, 6.85]]}}, "density": {"method": "The volume that VASP's r²SCAN+rVV10 gave after the learned potential's quench.", "known_error": "It was 4% from the measured density (root mean square) in 45 oxide glasses and dense films.", "g_per_cm3": 7.86}, "thermal_conductivity": {"method": "Calculated by the harmonic theory of Allen and Feldman, in r²SCAN+rVV10 without spin, by our plane-wave PAW DFT code. That relaxed the cell's atoms again at its volume, to 0.003 eV/Å, and found its force constants by perturbation theory, at 500 eV and Γ. They were interpolated to 4×4×4 wavevectors, with the long-ranged forces of the Born charges. A mode's diffusivity sums its couplings to the others by the heat flux, and we gave that sum's delta function a Gaussian's standard deviation of 1.1 meV, which is four spacings of the lower half of the modes. The modes have Bose–Einstein statistics, and the structure is frozen at every temperature. Anharmonicity, the long free paths of sound waves, any electrons' heat and a film's interfaces are left out.", "known_error": "It usually reads low, and it failed its check on films. For about 55 bulk oxide glasses at room temperature, it gave a median 0.8 of the measured value, and 0.65 to 1.1 for eight in ten. About a quarter of those were measured as diffusivities, which we multiplied by our own heat capacities. For 19 oxide and nitride films the median was 0.8 too, but that range was 0.5 to 1.6, and it predicted the changes between one laboratory's films no better than assuming none. In–Zn and In–Ga–Zn oxides read 0.45 to 0.75, and no oxide of Hf or Zr could be checked. Other temperatures are nearly unchecked, and the cold values can be much lower still, as Si₃N₄'s was at 100 K.", "at_300_k_w_per_m_k": 0.716, "along_x_y_and_z_at_300_k_w_per_m_k": [0.741, 0.681, 0.726], "by_temperature_w_per_m_k": {"100 K": 0.377, "150 K": 0.507, "200 K": 0.599, "250 K": 0.667, "300 K": 0.716, "400 K": 0.781, "500 K": 0.819, "600 K": 0.843}}, "dielectric_response": {"method": "Perturbation theory in r²SCAN+rVV10 by our DFT code, on a shifted 2×2×2 mesh, with the ions' part from the harmonic modes at Γ. One soft mode can dominate that part in a cell.", "known_error": "These weren't themselves checked against measurements. In 356 oxide cells both constants were a median 2% above those of a method in VASP, whose static constant erred by about 25% against measured oxides. That one was 1.6 to 1.8 times too high for five of nine films with much La or Zr, and only 0.4 to 0.6 of the four highest measured constants, those of Nb₂O₅, SrTa₂O₆, LaLuO₃ and a bismuth borate.", "electronic_dielectric_constant": 4.44, "static_dielectric_constant": 21.8, "mean_born_charges_e": {"Lu": 3.92, "O": -2.55, "Ta": 6.36}}, "run_times": ["r²SCAN+rVV10 relaxation, perturbation theory with a field and Allen–Feldman sums in our DFT code (103 atoms): 598 s on 16 vCPUs (AMD EPYC)."]}